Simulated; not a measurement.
{"formula": "CsMgPuTe3", "space_group": "Cmcm", "property": "relaxed structure and formation energy", "method": {"name": "r²SCAN+rVV10", "program": "dft", "known_error": "On compounds of Pa to Cm in our tests, with or without rVV10, it missed over 50 measured formation enthalpies by 0.07 to 0.08 eV per atom and 147 volumes by 2.2% on average."}, "notes": ["A learned potential took the relaxation's first steps, and DFT finished it. No distortion of lower symmetry was looked for, except any that an order of spins or orbitals brings, so the crystal may be unstable against one.", "The values with spin–orbit coupling rest on a further run, with no atom moved and the spins started along c. All the others leave it out. With Pa to Cm we haven't tested the coupling's effect on the formation energy against measurement, and it can differ much between functionals and between programs.", "The hull is built from a list of measured and predicted phases of these elements, in the same method. Most of those were relaxed by a learned potential and then loosely by DFT, which in a few left the potential's cell as it was.", "In our tests the cohesive energies of Th to Cm missed by up to 1 eV per atom.", "The density takes Pu's mass number as 244.", "A label such as Te1 counts that element's sites, in the structure's order.", "The formation energy is relative to bcc Cs, hcp Mg, distorted δ-Pu (not its usual form, antiferromagnetic in r²SCAN+rVV10, unlike the real metal) and trigonal Te.", "Our list of phases has no other structure of this formula, so none was compared.", "A partly filled 5f shell has several states in r²SCAN, and a calculation can end in one that is up to 0.1 eV per atom above the lowest, with another gap and another ranking of the magnetic orders.", "The moments on plutonium are the spins alone, without the orbital moment, which opposes the spin and is usually as large or larger. The real moments on plutonium, and their order, may be quite different, or they may vanish. With five 5f electrons plutonium's real moment is about 1 μB at most, and with six it is zero, so a larger spin here doesn't mean a larger real moment.", "Plutonium has no stable isotope, so this crystal is radioactive.", "r²SCAN+rVV10 can choose the wrong magnetic order, or give one to a crystal that really has none."], "caution": "Some of these results are doubtful; see the notes after them.", "structure": {"cell": {"a": 4.594, "b": 16.567, "c": 12.078}, "sites": [["Cs", "4c", 0, 0.256, 0.25], ["Mg", "4c", 0, 0.5394, 0.25], ["Pu", "4a", 0, 0, 0], ["Te", "4c", 0, 0.9396, 0.25], ["Te", "8f", 0, 0.375, 0.5541]], "relaxed_in": "r²SCAN+rVV10", "before_relaxation": {"source": "a calculated one from the Open Quantum Materials Database", "space_group": "Cmcm", "cell": {"a": 4.61, "b": 17.124, "c": 11.984}, "sites": [["Cs", "4c", 0, 0.2542, 0.25], ["Mg", "4c", 0, 0.534, 0.25], ["Pu", "4a", 0, 0, 0], ["Te", "4c", 0, 0.9379, 0.25], ["Te", "8f", 0, 0.3801, 0.5531]]}}, "values": {"formation_energy_eV_per_atom": -1.339, "energy_above_hull_meV_per_atom": 0, "cohesive_energy_eV_per_atom": 3.64, "band_gap_eV": 0.48, "gap_is_direct": false, "least_direct_gap_eV": 0.72, "density_g_per_cm3": 5.67, "volume_Å3_per_atom": 38.3, "magnetic_order": "ferromagnetic", "kind_of_order_is_decided_in_this_method": true, "net_moment_μB_per_formula_unit": 5.0, "formation_energy_with_spin_orbit_eV_per_atom": -1.317, "band_gap_with_spin_orbit_eV": 0.4, "dimensions_of_bonding": 3, "is_polar": false, "nearest_neighbours_Å": {"Mg–Te": 2.76, "Pu–Te": 3.16, "Cs–Te": 3.81}, "neighbours": {"Cs": "8 Te (2 at 3.81, 4 at 3.95 and 2 at 4.17 Å)", "Mg": "4 Te (2 at 2.76 and 2 at 2.83 Å) [MgTe₄ tetrahedron, angles 107 to 118°]", "Pu": "6 Te (4 at 3.16 and 2 at 3.18 Å) [PuTe₆ octahedron, angles 87 to 93°]", "Te1": "2 Mg at 2.83 Å (108° apart), 2 Pu at 3.18 Å and 2 Cs at 3.81 Å", "Te2": "1 Mg at 2.76 Å, 2 Pu at 3.16 Å and 3 Cs (2 at 3.95 and 1 at 4.17 Å)"}, "shortest_distances_of_other_pairs_Å": {"Mg–Pu": 3.85}, "lowest_mixture_of_other_formulas": [{"formula": "Cs2Mg3Te4", "space_group": "Ibam", "share_of_atoms": 0.5, "formation_energy_eV_per_atom": -1.228, "structure_is_from": "OQMD"}, {"formula": "Pu2Te3", "space_group": "Pnma", "share_of_atoms": 0.278, "formation_energy_eV_per_atom": -1.416, "structure_is_by_analogy": true}, {"formula": "CsPuTe2", "space_group": "P6_3/mmc", "share_of_atoms": 0.222, "formation_energy_eV_per_atom": -1.468, "structure_is_from": "Alexandria"}], "energy_above_that_mixture_meV_per_atom": -5}, "notes_on_the_results": {"notes": ["Through its 4 Te, Mg shares edges with 4 Pu, and corners with 2 Mg (Mg–Te–Mg 108°). Through its 6 Te, Pu shares edges with 4 Mg and 2 Pu, and corners with 2 Pu (Pu–Te–Pu 143°). That count leaves out Cs.", "The gap depends on the magnetic order: on the k-points of the final runs in r²SCAN+rVV10, an order with opposed spins at +2.6 meV per Pu has a gap about 0.4 eV wider than the given order's.", "The band gap is indirect, from Γ to the zone-boundary point k = (0.5, 0.5, 0). Both edges of the gap belong to the majority spin. The least direct gap within one spin lies at the zone-boundary point k = (0.5, 0.5, 0). Here k is in the reciprocal axes of the conventional cell.", "Spin–orbit coupling changes the gap by at most a third, and on average narrows the direct gaps by under a third of the least one, so the bands are taken not to be inverted by it.", "In r²SCAN+rVV10, a gap as narrow as this crystal's is often half the real one, or less."]}, "run_times": {"relaxation_and_ground_state": ["The learned potential PET-OMat, first guess at the structure, which DFT may not use (12 atoms): 12 s on 4 vCPUs (AMD EPYC).", "r²SCAN+rVV10 single point, 2 runs (12 atoms, spin-polarised): 3.4 min (40 k-points, light settings) and 4.0 min (24 k-points) on 4 vCPUs (Intel Xeon).", "r²SCAN+rVV10 single point, 14 runs (spin-polarised): from 15 s (12 atoms, 40 k-points, light settings) to 18 min (48 atoms, 32 k-points, light settings) on 16 vCPUs, summing to 43 min.", "r²SCAN+rVV10 relaxation, 4 runs (spin-polarised): from 2.6 min (12 atoms, 40 k-points, 10 steps) to 9.2 min (24 atoms, 24 k-points, 4 steps) on 16 vCPUs, summing to 23 min.", "r²SCAN+rVV10 relaxation, 2 runs (24 atoms, spin-polarised): 9.0 min (48 k-points, 2 steps) and 12 min (24 k-points, 4 steps) on 32 vCPUs (Intel Xeon).", "r²SCAN+rVV10 single point with band energies, 3 runs (12 atoms, spin-polarised): from 59 s (24 k-points, bands at 15 k-points) to 2.8 min (96 k-points, bands at 82 k-points) on 16 vCPUs (Intel Xeon), summing to 6.2 min.", "r²SCAN+rVV10+SOC single point with band energies, 2 runs (12 atoms, 24 k-points): 6.4 min (bands at 15 k-points) and 22 min (with a search for the band edges over many further k-points) on 16 vCPUs (Intel Xeon).", "Together these used 38 vCPU-hours."]}}